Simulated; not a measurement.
{"formula": "Cs2Cd(SeO3)2", "space_group": "R-3m", "property": "electronic permittivity and Born charges", "method": {"name": "HSE06 perturbation theory, with the ions held, on the structure from r²SCAN", "program": "dft", "known_error": "In our tests of HSE06 on 19 crystals without moments, the electronic permittivity was typically 2% from the measured one, and at worst 35% too low."}, "notes": ["The indices and the reflectance, at normal incidence, hold well below the gap and above the vibrations, and the polarisability is by Clausius and Mossotti's relation. A single permittivity is a mean over directions, and the single index and the reflectance follow from the mean electronic permittivity. The principal indices are listed lowest first, and the birefringence is their spread.", "Tensors have x along a and y in the plane of a and b, and a Born tensor is that of the atom at its site's listed position, with a row for each direction of the field.", "The structure's stability wasn't tested in HSE06.", "The remaining notes are on the crystal's structure and ground state.", "The gap in r²SCAN is typically 20 to 30% too narrow, by our tests."], "values": {"electronic_permittivity": 3.05, "refractive_index": 1.75, "principal_refractive_indices": [1.659, 1.787, 1.787], "birefringence": 0.128, "reflectance_below_the_gap": 0.074, "electronic_polarisability_Å3_per_formula_unit": 20.0, "electronic_permittivity_tensor": [[3.19, 0, 0], [0, 3.19, 0], [0, 0, 2.75]], "born_charges_e": [{"site": "Cs", "mean": 1.4, "tensor": [[1.34, 0, 0], [0, 1.34, 0], [0, 0, 1.52]]}, {"site": "Cd", "mean": 2.61, "tensor": [[2.93, 0, 0], [0, 2.93, 0], [0, 0, 1.96]]}, {"site": "Se", "mean": 2.36, "tensor": [[3.01, 0, 0], [0, 3.01, 0], [0, 0, 1.05]]}, {"site": "O", "mean": -1.69, "tensor": [[-2.3, 0.63, 0.52], [0.63, -1.58, -0.3], [0.07, -0.04, -1.18]]}]}, "structure": {"cell": {"a": 5.837, "c": 20.978}, "sites": [["Cs", "6c", 0, 0, 0.1993], ["Cd", "3a", 0, 0, 0], ["Se", "6c", 0, 0, 0.3694], ["O", "18h", 0.1527, 0.8473, 0.5962]], "relaxed_in": "r²SCAN", "starting_structure": "a measured one from the Crystallography Open Database"}, "ground_state": {"method": "r²SCAN", "program": "dft", "energy_above_hull_meV_per_atom": 0, "magnetic_order": "none"}, "run_times": {"this_property": ["HSE06 single point (11 atoms, 16 k-points): 8 s on 16 vCPUs (Intel Xeon).", "HSE06 DFPT permittivity and Born charges with their ground state (11 atoms, 16 k-points, further k-points of its own for the field's response): 44 s on 16 vCPUs (AMD EPYC).", "Together these used 14 vCPU-minutes."]}}